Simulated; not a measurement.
{"formula": "NiCo8S8", "space_group": "Fm-3m", "property": "plasma frequency and Fermi velocity", "method": {"name": "r²SCAN", "program": "The DFT code and BoltzTraP2 26.3.1", "known_error": "In our tests on 28 metals, its plasma frequencies missed the measured ones by 13% in the median and were mostly too high, most of all in the magnets Fe and FeSn, at 1.7 and 2.6 times the measured."}, "notes": ["BoltzTraP2 interpolated the bands from 102 irreducible k-points. The sums over the Fermi surface are at 300 K, without spin–orbit coupling. The plasma frequency is Drude's, unscreened. All electrons are taken to have one mean free path λ, which isn't calculated. Correlations that make electrons heavier are left out.", "These are the figures of the magnetic order that is given, and can change much with that order."], "caution": "The crystal's structure or ground state is in some doubt; see the notes after the results.", "structure": {"cell": {"a": 9.811}, "sites": [["Ni", "4a", 0, 0, 0], ["Co", "32f", 0.3737, 0.3737, 0.3737], ["S", "8c", 0.25, 0.25, 0.25], ["S", "24e", 0.2427, 0, 0]], "relaxed_in": "r²SCAN", "starting_structure": "a calculated one from the Open Quantum Materials Database"}, "values": {"plasma_frequency_eV": 2.27, "rms_fermi_velocity_1e5_m_per_s": 2.63, "resistivity_times_mean_free_path_1e-16_ohm_m2": 25.9}, "ground_state": {"method": "r²SCAN", "program": "dft", "energy_above_hull_meV_per_atom": 65, "magnetic_order": "antiferromagnetic", "kind_of_order_is_decided_in_this_method": false}, "notes_on_the_results": {"notes": ["On their own k-mesh, these sums have 0.39 states per eV and atom at the Fermi level.", "The remaining notes are on the crystal's structure and ground state.", "The magnetic order is undecided, since the lowest states are too close to rank with confidence. DFT often gives a metal weak moments that the real one lacks, so this one's may not be real."]}, "run_times": {"this_property": ["r²SCAN single point with band energies, 3 runs (17 atoms, 7×7×7 k-mesh, spin-polarised): from 30 s (bands at 40 k-points) to 1.8 min (bands at 320 k-points) on 16 vCPUs (AMD EPYC), summing to 3.0 min.", "BoltzTraP2, band interpolation and Boltzmann transport, 2 runs (17 atoms, 14 bands): 5 s (40 irreducible k-points) and 5 s (102 irreducible k-points) on 4 vCPUs (AMD EPYC).", "Together these used 48 vCPU-minutes."]}}